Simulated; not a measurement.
{"formula": "Sr2NbO4", "space_group": "I4/mmm", "property": "a calculation that gave no result", "of": {"calculation": "magnetocrystalline anisotropy", "settings": {"functional": "r2SCAN", "self-consistent": false}}, "method": {"name": "magnetocrystalline anisotropy, for the crystal as relaxed in r²SCAN", "program": "dft"}, "notes": ["The remaining notes are on the crystal's structure and ground state.", "Without a U, r²SCAN can turn an insulating oxide or halide with moments into a metal.", "r²SCAN can give a metal moments that are too large, or that the real one lacks, and can choose the wrong order."], "structure": {"cell": {"a": 4.006, "c": 12.738}, "sites": [["Sr", "4e", 0, 0, 0.3532], ["Nb", "2a", 0, 0, 0], ["O", "4c", 0, 0.5, 0], ["O", "4e", 0, 0, 0.1635]], "relaxed_in": "r²SCAN", "starting_structure": "a calculated one from the Alexandria database"}, "ground_state": {"method": "r²SCAN", "program": "dft", "energy_above_hull_meV_per_atom": 28, "magnetic_order": "antiferromagnetic"}, "notes_on_the_results": {"notes": ["The anisotropy is not settled, since the spins' response to spin–orbit coupling could not be solved."]}, "run_times": {"this_calculation": ["r²SCAN single point with force-theorem magnetic anisotropy, stopped by an error (14 atoms, 243 k-points, spin-polarised): 19 s on 16 vCPUs (AMD EPYC)."]}}